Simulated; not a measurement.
{"formula": "AcTeCl", "space_group": "P4/nmm", "property": "effective masses", "method": {"name": "r²SCAN+rVV10 without spin–orbit coupling or phonons, as the bare bands' conductivity masses, averaged over each edge's carriers at 300 K", "program": "The DFT code and BoltzTraP2 26.3.1", "known_error": "In our tests against HSE06 with spin–orbit coupling, r²SCAN's mean masses were 8% off for the electrons of 12 semiconductors and 13% off for the holes of nine, which were mostly too light."}, "notes": ["A carrier's mass is the harmonic mean over directions.", "The distance to the next band is the least at one k-point, among the states within 0.1 eV of the edge.", "Spin–orbit coupling on its heavy atoms can change the masses markedly.", "The remaining notes are on the crystal's structure and ground state.", "The gap in r²SCAN+rVV10 is typically 20 to 30% too narrow, by our tests.", "With spin–orbit coupling a gap in r²SCAN+rVV10 is usually too narrow, so it needn't be nearer the real one than the gap without."], "values": {"electron_mass_mₑ": 0.38, "electron_masses_by_direction_mₑ": {"in the ab plane": 0.31, "along c": 0.76}, "electron_density_of_states_mass_mₑ": 0.41, "effective_density_of_conduction_states_at_300_K_per_cm3": 6.6e+18, "conduction_bottom_at": "Γ", "distance_to_the_next_conduction_band_eV": 1.34, "hole_mass_mₑ": 1.1, "hole_masses_by_direction_mₑ": {"in the ab plane": 1.5, "along c": 0.66}, "hole_density_of_states_mass_mₑ": 1.5, "effective_density_of_valence_states_at_300_K_per_cm3": 4.8e+19, "valence_top_at": "Γ", "distance_to_the_next_valence_band_eV": 0.0}, "structure": {"origin_choice": 2, "cell": {"a": 4.671, "c": 8.478}, "sites": [["Ac", "2c", 0.25, 0.25, 0.2428], ["Te", "2c", 0.25, 0.25, 0.6423], ["Cl", "2a", 0.75, 0.25, 0]], "relaxed_in": "r²SCAN+rVV10", "starting_structure": "a calculated one from the Alexandria database"}, "ground_state": {"method": "r²SCAN+rVV10", "program": "dft", "energy_above_hull_meV_per_atom": 0, "magnetic_order": "none"}, "run_times": {"this_property": ["r²SCAN+rVV10 single point with band energies, 3 runs (6 atoms, 75 k-points): from 31 s (bands at 40 k-points) to 46 s (bands at 113 k-points) on 4 vCPUs (Intel Xeon), summing to 2.0 min.", "r²SCAN+rVV10 single point with band energies, 3 runs (6 atoms, 75 k-points): from 12 s (bands at 243 k-points) to 19 s (bands at 320 k-points) on 16 vCPUs (Intel Xeon), summing to 50 s.", "BoltzTraP2, band interpolation and Boltzmann transport (6 atoms, 4 bands, 479 irreducible k-points): 11 s on 4 vCPUs (AMD EPYC).", "Together these used 22 vCPU-minutes."]}}